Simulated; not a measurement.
{"formula": "Ni7Rh2Cu2", "space_group": "P-1", "property": "Bader charges", "method": {"name": "r²SCAN, with Bader's analysis of the density", "program": "our DFT code", "known_error": "In our tests on over 100 crystals, our DFT code's and VASP's mean charges of an element differed by 0.01 e in the median, and by about 0.3 e at most, in perchlorates, where our DFT code's match a calculation with all the electrons."}, "notes": ["A Bader charge is not an oxidation state: in a salt it's usually smaller, and in an alloy it also counts how the atoms share the space.", "Our own script averages the atoms' charges, and gives any maximum of the density on a bond between two like atoms of a non-metal or metalloid to those atoms.", "Electrons between the atoms, as in an electride, count as an atom's unless the density has a maximum there.", "The remaining notes are on the crystal's structure and ground state.", "r²SCAN can give a metal moments that are too large, or that the real one lacks, and can choose the wrong order."], "caution": "The crystal's structure or ground state is in some doubt; see the notes after the results.", "structure": {"cell": {"a": 4.363, "b": 5.643, "c": 5.665, "alpha": 107.58, "beta": 97.09, "gamma": 104.81}, "sites": [["Ni", "1a", 0, 0, 0], ["Ni", "2i", 0.1816, 0.7357, 0.6423], ["Ni", "2i", 0.2736, 0.0853, 0.4563], ["Ni", "2i", 0.4582, 0.8276, 0.0951], ["Rh", "2i", 0.3638, 0.4513, 0.2707], ["Cu", "2i", 0.0849, 0.3564, 0.8133]], "relaxed_in": "r²SCAN", "starting_structure": "a calculated one from the Alexandria database"}, "values": {"mean_charges_e": {"Ni": 0.06, "Rh": -0.29, "Cu": 0.09}, "mean_basin_volumes_Å3": {"Ni": 10.8, "Rh": 14.5, "Cu": 10.6}}, "ground_state": {"method": "r²SCAN", "program": "our DFT code", "energy_above_hull_meV_per_atom": 38, "magnetic_order": "ferromagnetic"}, "notes_on_the_results": {"notes": ["The remaining notes are on the crystal's structure and ground state.", "The ground state leaves out spin–orbit coupling, which is strong on Rh, and can change or remove the moments, and with them the order and any gap."]}, "run_times": {"this_property": ["Our DFT code, r²SCAN single point with Bader charges (11 atoms, 768 k-points, spin-polarised): 3.5 min on 16 vCPUs (Intel Xeon)."]}}